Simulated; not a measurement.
{"formula": "Y6RhIn2", "space_group": "P-62m", "property": "Bader charges", "method": {"name": "r²SCAN, with Bader's analysis of the density", "program": "our DFT code", "known_error": "In our tests on over 100 crystals, our DFT code's and VASP's mean charges of an element differed by 0.01 e in the median, and by about 0.3 e at most, in perchlorates, where our DFT code's match a calculation with all the electrons."}, "notes": ["A Bader charge is not an oxidation state: in a salt it's usually smaller, and in an alloy it also counts how the atoms share the space.", "Our own script averages the atoms' charges, and gives any maximum of the density on a bond between two like atoms of a non-metal or metalloid to those atoms.", "Electrons between the atoms, as in an electride, count as an atom's unless the density has a maximum there.", "The remaining notes are on the crystal's structure and ground state.", "r²SCAN can give a metal moments that are too large, or that the real one lacks, and can choose the wrong order."], "values": {"mean_charges_e": {"Y": 1.27, "Rh": -3.12, "In": -2.25}, "mean_basin_volumes_Å3": {"Y": 20.8, "Rh": 39.5, "In": 43.9}}, "structure": {"cell": {"a": 8.709, "c": 3.842}, "sites": [["Y", "3f", 0.4015, 0, 0], ["Y", "3g", 0.7599, 0, 0.5], ["Rh", "1a", 0, 0, 0], ["In", "2d", "1/3", "2/3", 0.5]], "relaxed_in": "r²SCAN", "starting_structure": "a calculated one from the Alexandria database"}, "ground_state": {"method": "r²SCAN", "program": "our DFT code", "energy_above_hull_meV_per_atom": 32, "magnetic_order": "ferromagnetic"}, "run_times": {"this_property": ["Our DFT code, r²SCAN single point with Bader charges, 2 runs (9 atoms, 468 k-points, spin-polarised): 3.5 to 5.8 min each on 4 vCPUs (Intel Xeon)."]}}